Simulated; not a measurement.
{"property": "capture of carriers at a defect's level", "host": "Hf₀.₅Zr₀.₅O₂ in hafnia's polar orthorhombic form, with Hf and Zr in alternate (001) planes", "formula": "HfZrO4", "space_group": "Pc", "defect": "F on a site of O next to a vacancy of Hf", "symbol": "F_O–v_Hf", "level": "(0/-1)", "lies_on": "site 1 of O's 4 kinds (1 Hf and 2 Zr at a mean 2.11 Å in the crystal)", "series": ["Capture at the levels of F_O–v_Hf in Hf₀.₅Zr₀.₅O₂ in hafnia's polar orthorhombic form, with Hf and Zr in alternate (001) planes", "Capture at the (0/-1) level of F_O in Hf₀.₅Zr₀.₅O₂ in hafnia's polar orthorhombic form, with Hf and Zr in alternate (001) planes, alone and with a neighbouring defect", "Capture at the (0/-1) level of v_Hf in Hf₀.₅Zr₀.₅O₂ in hafnia's polar orthorhombic form, with Hf and Zr in alternate (001) planes, alone and with a neighbouring defect"], "method": "Every value is calculated by DFT, and not measured, in our plane-wave PAW DFT code. Each is under its method's name: the screened hybrid HSE06; DD-r²SCAN, which is r²SCAN with a share of 1/ε∞ = 0.205 of unscreened exact exchange; the middle-range hybrid HISS; or plain r²SCAN, whose gap is too narrow. The cell has 144 sites, on r²SCAN's lattice, with one mean-value k-point and smooth cutoffs centred on 510 eV (HSE06 and HISS) and 570 eV (DD-r²SCAN and r²SCAN). Each charge's start came from a search of many sites, shapes and spins in r²SCAN and HSE06, on an earlier build. HSE06 relaxed those starts. To find two states that a downhill path joins, one charge's structure is then given the other charge and relaxed. Each method relaxed both states at those spins, and followed each along the line through the minima, with closed shells kept unpolarised. Lower electronic states were searched for at both minima's structures, and not at the other points. The points take a looser SCF tolerance than the default, which moved a test's energy by under 0.2 meV. Where the carrier leaves its orbital on the defect, the difference of the two curves is extended as a straight line. Levels have Kumagai and Oba's correction (Phys. Rev. B 89, 195205), and count from that method's own band edges. The ions beyond the cell are added, as a second vibration that a point charge displaces, to the relaxation energies, Huang–Rhys factors, light, barriers and cross-sections. Cross-sections follow Alkauskas, Yan and Van de Walle (Phys. Rev. B 90, 075202), on each method's anharmonic curves. All take HSE06's electron–phonon coupling with the bands within 26 meV of the edge, uncorrected for the cell's charge, and a point charge's Sommerfeld factor at HSE06's harmonic mean mass. That analysis is by our own code. There is no spin–orbit coupling, dispersion term, vibrational entropy or narrowing of the gap by vibrations.", "lab_check": {"result": "This kind missed most of the marks that were set before it was compared with measurements. Only its levels passed. The figures are HSE06's, mostly for Si, Ge and GaN, and no gate oxide or silicon nitride was checked.", "levels": "Passed in HSE06 and DD-r²SCAN, and missed in the other two. 55 of 57 were found, and missed by 0.13 eV on average (10% of the gap), and by up to 0.67. DD-r²SCAN's missed by 0.13, HISS's by 0.18 and r²SCAN's by 0.28. Differences within a host missed by 0.14 eV, which is 90% of their mean size, though those over 0.2 eV had the right sign in 93% of pairs. The only three in oxides (Ga₂O₃ and ZnO) were all about 0.4 eV too shallow (34 to 71% of their depth). HSE06's gaps of GaN and AlN are 8% too narrow, and the other hybrids' 5 to 16% too wide. Oxides' gaps may be further off.", "relaxation_energies": "Missed. 20 were too large by 0.17 eV on average (53% of the measured mean), as an offset and not a factor, and the other hybrids' were larger still. In GaN about 0.07 eV of that comes from how the measured ones are defined. Changes within a host were good to 28%, and those over 0.1 eV had the right sign in 96% of pairs. Ten phonon energies were 37% too low, largely as they leave out the ions beyond the cell.", "light": "Missed. All 16 energies were too low, by 0.45 eV on average (17%; DD-r²SCAN's missed by 12% and HISS's by 11%) and by up to 1.3 in ZnO, though changes over 0.2 eV within a host all had the right sign. Ten widths in GaN were within 11% on average, but their order was unreliable.", "cross_sections": "Missed badly. 30 of 44 got a value. The 16 that release under three times their relaxation energy were off by a median factor of 10, and by up to 10⁵. The other 14 were off by a median factor of about 6,000, and by up to 10¹⁰ or more, nearly all too low, as were all 7 at attractive centres.", "barriers": "Missed. The cross-sections' own had a value for only 11, which missed by 0.02 eV on average, or as much as their size. Of the 16 classical barriers on the curves, 8 were under 0.1 eV, and the rest were 0.12 to 2.3 eV. So a high barrier or a small cross-section here doesn't show that the real capture is slow."}, "known_error": "A random sample, of 69 levels of 25 defects, was repeated in HSE06 in a cell about twice as large, at one k-point. In gaps over 2 eV the levels moved by 0.3% of the gap on average, the relaxation energies by 1.5% of their mean and the barriers by 5% of theirs. In narrower gaps those were 1.3%, 7% and 27%, the last mostly in a few cases. Cross-sections typically moved under twofold, but at worst by over 10⁵ (in Ge). By the later, fuller set of those repeats, about one in nine distances between the minima, and one in seven Huang–Rhys factors, moved by 10% or more. Searching 26 crossings in all coordinates changed their barriers by about 20% of their mean, and lowered 5 by over 0.1 eV. In a small cell, VASP's HSE06 repeated 172 sums of the two relaxation energies to 0.3% of their mean in the wider gaps, and to 0.5% in the narrower. In one more it ended in another electronic state, and was 55% higher. A barrier that rests on an extended curve is rough. Searching 61 defects again, with three times the random moves, found a lower state at 7 of their 183 stable charges (4%).", "definitions": "Q is the mass-weighted distance along the straight line from the higher charge's minimum (x = 0) to the lower's (x = 1). A charge's relaxation energy is its energy at the other's structure above its own minimum. Its phonon energy is from the cell's curvature along Q about that minimum, and its Huang–Rhys factor counts the phonons in its relaxation. A barrier on the curves is the least classical energy at which the two states meet, with the carrier at its band's edge. Tunnelling or a crossing off the line can make a real activation energy far lower, and a repulsive centre's field adds to it. Marcus's is (released − λ)²/4λ, for the mean relaxation energy λ, where the two are within twofold. A capture is inverted if it releases more than the final charge's relaxation energy. Light's energies are vertical ones, between the level and that band's edge. They're given where they lie in the gap and both charges keep the carrier on the defect, and don't show that it glows. A width is at half height, for a Gaussian. It takes one vibration along the line for all those in the cell, and so is narrower than they would give wherever soft and stiff ones both take part. A cross-section is for direct capture by many phonons alone, into one final structure, and is the coefficient over √(3kT/m), with the density-of-states mass. It leaves out capture through excited or hydrogen-like states, other vibrations, Auger capture and light, so a real one can be far larger. The carrier is taken to be in its band, though many oxides trap holes by themselves. A host's atom between the sites, with an empty site beside it, has sometimes just swung aside by about 1 Å, with its bonds whole. A small v is a vacancy.", "notes_with_values_in_HSE06_unless_they_name_another_method": ["In this host HSE06 traps a hole with no defect, about 0.35 eV from its band's edge. So a defect binds one only by as much as its level is deeper than that.", "Some of these results are doubtful; see the notes after them."], "band_gap_eV": {"HSE06": 5.62, "DD-r²SCAN": 6.33, "HISS": 6.49, "r²SCAN": 4.47}, "level_above_valence_band_eV": {"HSE06": 1.76, "DD-r²SCAN": 2.1, "HISS": 2.27, "r²SCAN": 0.97}, "distance_between_the_minima_u½Å": {"HSE06": 2.74, "DD-r²SCAN": 2.76, "HISS": 2.7, "r²SCAN": 2.66}, "longest_move_of_an_atom_Å": {"HSE06": 0.26, "DD-r²SCAN": 0.26, "HISS": 0.25, "r²SCAN": 0.25}, "part_of_each_relaxation_energy_from_ions_beyond_the_cell_eV": 0.29, "states": [{"charge": 0, "net_spin_μB": 1, "structure_in_HSE06": "One F lies on a 3-fold site of O, with 2 Zr at 2.06 to 2.15 Å and 2 O at 2.61 to 2.65 Å. A 3-fold site of O is empty, 1.09 Å from the O and 3.22 Å from the F. A 7-fold site of Hf is empty, 1.59 Å from the O and 2.40 Å from the F. The two empty sites are 2.04 Å apart. Those two atoms are 2.84 Å apart.", "relaxation_is_a_rough_one_from_an_extended_curve_in": "r²SCAN", "relaxation_energy_eV": {"HSE06": 1.51, "DD-r²SCAN": 1.56, "HISS": 1.66, "r²SCAN": 1.12}, "phonon_energy_meV": {"HSE06": 38, "DD-r²SCAN": 38, "HISS": 40, "r²SCAN": 36}, "Huang_Rhys_factor": {"HSE06": 36.0, "DD-r²SCAN": 37.0, "HISS": 38.0, "r²SCAN": 27.0}}, {"charge": -1, "net_spin_μB": 0, "structure_in_HSE06": "One F lies on a 3-fold site of O, with 2 Zr at 2.06 to 2.15 Å and 2 O at 2.61 to 2.64 Å. A 7-fold site of Hf is empty, 2.39 Å from the F. Of the host's other atoms, these have drawn together: O–O from 2.72 to 1.45 Å. Of the host's other atoms, these have drawn apart: O–Hf from 2.14 to 3.23 Å.", "relaxation_energy_eV": {"HSE06": 1.59, "DD-r²SCAN": 1.62, "HISS": 1.69, "r²SCAN": 1.44}, "phonon_energy_meV": {"HSE06": 40, "DD-r²SCAN": 40, "HISS": 42, "r²SCAN": 39}, "Huang_Rhys_factor": {"HSE06": 36.0, "DD-r²SCAN": 36.0, "HISS": 37.0, "r²SCAN": 33.0}}], "electron_capture": {"reaction": "F_O–v_Hf(0) + e⁻ → F_O–v_Hf(-1)", "centre": "neutral", "energy_released_eV": {"HSE06": 3.86, "DD-r²SCAN": 4.23, "HISS": 4.22, "r²SCAN": 3.5}, "Marcus's_barrier_eV": {"HSE06": 0.87, "DD-r²SCAN": 1.1, "HISS": 0.96, "r²SCAN": 0.96}, "emitted_light_eV": {"HSE06": 2.28, "DD-r²SCAN": 2.61, "HISS": 2.53, "r²SCAN": 2.06}, "its_width_at_0_K_eV": {"HSE06": 0.62, "DD-r²SCAN": 0.63, "HISS": 0.65, "r²SCAN": 0.59}, "absorbed_light_that_frees_the_carrier_eV": {"HSE06": 5.37, "DD-r²SCAN": 5.79, "HISS": 5.88}, "direct_multiphonon_cross_section_at_300_K_cm²": {"HSE06": 5.1e-24, "DD-r²SCAN": "under 1e-24", "HISS": "under 1e-24", "r²SCAN": 5.7e-23}, "in_HSE06": {"coupling_eV_per_u½Å": 0.019, "coupling_taken_at": "F_O–v_Hf(-1)", "Sommerfeld_factor_at_300_K": 1.0, "coefficient_at_300_K_cm³_per_s": 4.4e-17, "cross_section_cm²": {"150 K": "under 1e-24", "450 K": 1.4e-22}, "its_activation_energy_near_300_K_eV": 0.18}}, "hole_capture": {"reaction": "F_O–v_Hf(-1) + h⁺ → F_O–v_Hf(0)", "centre": "attractive", "energy_released_eV": {"HSE06": 1.76, "DD-r²SCAN": 2.1, "HISS": 2.27, "r²SCAN": 0.97}, "barrier_rests_on_an_extended_curve_in": "HSE06, DD-r²SCAN, HISS and r²SCAN", "barrier_on_the_curves_eV": {"HSE06": 0.01, "DD-r²SCAN": 0.06, "HISS": 0.06, "r²SCAN": 0.01}, "Marcus's_barrier_eV": {"HSE06": 0.01, "DD-r²SCAN": 0.04, "HISS": 0.05, "r²SCAN": 0.02}, "emitted_light_eV": {"HSE06": 0.25, "DD-r²SCAN": 0.54, "HISS": 0.61}, "absorbed_light_that_frees_the_carrier_eV": {"HSE06": 3.34, "DD-r²SCAN": 3.72, "HISS": 3.97, "r²SCAN": 2.41}, "no_cross_section": "No usable electron–phonon coupling was obtained."}, "agreement_between_methods": {"the_level_lies": {"in the gap's lower half": "HSE06, DD-r²SCAN, HISS and r²SCAN"}, "the_lower_barrier_on_the_curves_is": {"the hole's": "HSE06, DD-r²SCAN, HISS and r²SCAN"}, "the_electron's_capture_is": {"inverted": "HSE06, DD-r²SCAN, HISS and r²SCAN"}, "the_hole's_capture_is": {"inverted": "HSE06, DD-r²SCAN and HISS", "not inverted": "r²SCAN"}, "range_of_λ_among_the_hybrids_as_percent_of_its_mean": 8}, "atoms_in_HSE06": {"orbital_that_takes_the_carrier": "By Löwdin's projections at x = 0.5 and one k-point, which can make like atoms differ, it has 57% on O1 (mostly p) and 27% on O2 (mostly p), and 1% on the half of the atoms that is furthest from the defect.", "bonds_and_near_distances_that_change_most_Å_from_0_to_-1": ["O2–Zr3 3.040 → 2.738", "Zr3–O1 2.412 → 2.114", "O5–O2 3.268 → 3.521", "O2–F1 2.966 → 3.181", "O2–O4 4.177 → 4.385", "Zr4–O2 2.420 → 2.253", "O2–O1 1.307 → 1.448", "O2–Hf2 2.260 → 2.125", "Zr3–O10 2.097 → 2.193"], "shortest_distances_between_a_vacancy's_neighbours_Å": ["O–F 2.65 → 2.64 (2.53 in the perfect crystal)", "O–O 2.72 → 2.74 (2.53 in the perfect crystal)", "O–O 2.69 → 2.81 (2.54 in the perfect crystal)", "O–O 2.78 → 2.78 (2.53 in the perfect crystal)", "O–O 2.86 → 2.87 (2.66 in the perfect crystal)"], "columns": "atom | place at x = 0, in Å from the defect's middle | move to x = 1, in Å | moments at x = 0 and 1, in μB | Bader charges likewise", "nearest_atoms": ["O1 | 0.22 0.40 -0.85 | -0.12 0.04 -0.18 | 0.58 0.00 | -0.29 -0.65", "F1 | 0.57 -0.02 1.93 | 0.00 -0.01 -0.01 | 0.00 0.00 | -0.79 -0.79", "O2 | 1.49 0.08 -0.89 | 0.04 0.14 -0.21 | 0.33 0.00 | -0.52 -0.79", "Zr1 | -0.36 1.75 2.40 | 0.01 0.00 0.00 | 0.00 0.00 | 2.76 2.76", "Zr2 | 2.38 -1.09 2.38 | 0.00 -0.01 0.00 | 0.00 0.00 | 2.75 2.74", "O3 | -1.50 2.71 -1.41 | -0.03 0.06 0.01 | 0.00 0.00 | -1.40 -1.40", "Zr3 | -0.19 1.68 -2.85 | 0.05 -0.06 0.09 | 0.01 0.00 | 2.72 2.72", "Hf1 | -2.74 1.70 -0.07 | 0.03 0.00 -0.01 | 0.00 0.00 | 2.75 2.75", "O5 | 1.38 -2.43 1.20 | 0.00 -0.01 0.00 | 0.00 0.00 | -1.32 -1.32", "O6 | 1.28 -2.52 -1.58 | -0.01 -0.02 0.01 | 0.01 0.00 | -1.33 -1.33", "O8 | 1.12 2.65 -1.46 | -0.01 0.12 0.00 | 0.02 0.00 | -1.39 -1.38", "O9 | -3.36 0.00 -0.91 | 0.00 0.00 0.01 | 0.00 0.00 | -1.38 -1.38", "Hf2 | 2.75 1.79 -0.12 | -0.07 -0.05 -0.05 | 0.02 0.00 | 2.76 2.77", "O10 | -1.30 3.05 -3.99 | 0.01 -0.01 0.02 | 0.00 0.00 | -1.38 -1.40"]}, "curves_in_HSE06": {"columns": "x | Q in u½Å | the cell's energy in eV above its own minimum, of F_O–v_Hf(0) | of F_O–v_Hf(-1). Brackets mark a point that the curve leaves out, as one charge's electrons are changing their state there or before it, and a dash one that wasn't obtained.", "points": ["-1.43 | -3.91 | 2.594 | 6.712", "-1.05 | -2.86 | 1.399 | 4.957", "-0.69 | -1.88 | 0.600 | 3.477", "-0.33 | -0.91 | 0.141 | 2.242", "0.00 | 0.00 | 0.000 | 1.301", "0.25 | 0.68 | 0.080 | 0.749", "0.50 | 1.37 | 0.317 | 0.342", "0.75 | 2.05 | 0.707 | 0.088", "1.00 | 2.74 | 1.221 | 0.000", "1.32 | 3.60 | (1.729) | 0.153", "1.62 | 4.44 | – | 0.617", "1.93 | 5.27 | – | 1.419", "2.23 | 6.10 | – | 2.619"]}, "host_crystal": {"primitive_cell_Å": ["0.0000 5.0511 0.0000", "-0.0077 0.0000 5.0781", "5.2654 0.0000 -0.0080"], "supercell_matrix": [[-2, 1, -1], [1, -2, -1], [-1, -2, 1]], "nearest_image_Å": 12.5, "means_over_directions_in_r²SCAN": {"optical_permittivity": 4.88, "static_permittivity": 23.6, "mean_longitudinal_optical_phonon_meV": 83}, "masses_of_one_band_and_valley_in_HSE06": {"electron": {"density_of_states": 1.8, "harmonic_mean": 1.8}, "hole": {"density_of_states": 2.5, "harmonic_mean": 1.7}}}, "notes_on_the_results": {"notes_with_values_in_HSE06_unless_they_name_another_method": ["F_O–v_Hf(-1) is never the lowest charge (a negative U), by at least 0.04 eV: 0 and -3 are equal at 1.72 eV from the valence band's edge, though their lowest states and its own aren't all on one kind of site."]}, "run_times": ["HSE06 relaxation and search for lower electronic states in our DFT code, 3 runs (143 atoms): 31 to 39 s each on one H100.", "HSE06 in our DFT code: both charges' relaxations, the points of both curves, and the searches for lower electronic states (143 atoms): 215 s on one H100.", "HSE06 relaxation of the perfect supercell, and band edges in the primitive cell, in our DFT code (144 atoms): 24 s on one H200.", "HSE06 electron–phonon couplings with the band edges in our DFT code (143 atoms): 153 s on one H100.", "DD-r²SCAN in our DFT code: both charges' relaxations, the points of both curves, and the searches for lower electronic states (143 atoms): 282 s on one H100.", "DD-r²SCAN relaxation of the perfect supercell, and band edges in the primitive cell, in our DFT code (144 atoms): 31 s on one H200.", "HISS in our DFT code: both charges' relaxations, the points of both curves, and the searches for lower electronic states (143 atoms): 321 s on one H100.", "HISS relaxation of the perfect supercell, and band edges in the primitive cell, in our DFT code (144 atoms): 34 s on one H200.", "r²SCAN in our DFT code: both charges' relaxations, the points of both curves, and the searches for lower electronic states (143 atoms): 997 s on 32 vCPUs (Intel Xeon 6975P-C).", "r²SCAN relaxation of the perfect supercell, and band edges in the primitive cell, in our DFT code (144 atoms): 30 s on 32 vCPUs (AMD EPYC)."]}